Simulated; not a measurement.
{"formula": "Mg4IrPtSn2", "space_group": "P-6m2", "property": "plasma frequency and Fermi velocity", "method": {"name": "r²SCAN", "program": "The DFT code and BoltzTraP2 26.3.1", "known_error": "In our tests on 28 metals, its plasma frequencies missed the measured ones by 13% in the median and were mostly too high, most of all in the magnets Fe and FeSn, at 1.7 and 2.6 times the measured."}, "notes": ["BoltzTraP2 interpolated the bands from 264 irreducible k-points. The sums over the Fermi surface are at 300 K, without spin–orbit coupling. The plasma frequency is Drude's, unscreened. All electrons are taken to have one mean free path λ, which isn't calculated. Correlations that make electrons heavier are left out."], "structure": {"cell": {"a": 4.565, "c": 8.573}, "sites": [["Mg", "2g", 0, 0, 0.3217], ["Mg", "2h", "1/3", "2/3", 0.169], ["Ir", "1a", 0, 0, 0], ["Pt", "1d", "1/3", "2/3", 0.5], ["Sn", "1e", "2/3", "1/3", 0], ["Sn", "1f", "2/3", "1/3", 0.5]], "relaxed_in": "r²SCAN", "starting_structure": "a calculated one from the Open Quantum Materials Database"}, "values": {"plasma_frequency_eV": 4.53, "rms_fermi_velocity_1e5_m_per_s": 9.77, "resistivity_times_mean_free_path_1e-16_ohm_m2": 24.3, "lowest_plasma_frequency_eV": 1.05, "highest_plasma_frequency_eV": 5.49, "resistivity_times_mean_free_path_along_best_axis_1e-16_ohm_m2": 16.7, "resistivity_times_mean_free_path_along_worst_axis_1e-16_ohm_m2": 293}, "ground_state": {"method": "r²SCAN", "program": "dft", "energy_above_hull_meV_per_atom": 0, "magnetic_order": "none"}, "notes_on_the_results": {"notes": ["The plasma frequency is 5.49 eV in the ab plane and 1.05 along c, with a root mean square of 4.53. On their own k-mesh, these sums have 0.16 states per eV and atom at the Fermi level.", "The resistivity times λ is 16.7 × 10⁻¹⁶ Ω m² in the ab plane and 293 along c, with a harmonic mean of 24.3."]}, "run_times": {"this_property": ["r²SCAN single point with band energies, 2 runs (8 atoms, 405 k-points): 18 s (bands at 135 k-points) and 24 s (bands at 56 k-points) on 4 vCPUs (AMD EPYC).", "r²SCAN single point with band energies, 3 runs (8 atoms, 405 k-points): from 14 s to 17 s (both of those: bands at 320 k-points) on 16 vCPUs (AMD EPYC), summing to 46 s.", "BoltzTraP2, band interpolation and Boltzmann transport, 3 runs (8 atoms, 5 bands): from 7 s (264 irreducible k-points) to 8 s (135 irreducible k-points) on 4 vCPUs (AMD EPYC), summing to 23 s.", "Together these used 17 vCPU-minutes."]}}